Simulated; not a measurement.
{"formula": "Hf2TiTe6", "space_group": "C2/m", "property": "relaxed structure and formation energy", "method": {"name": "r²SCAN+rVV10", "program": "dft", "known_error": "On layered crystals in our tests, it missed measured formation enthalpies by 0.08 eV per atom and volumes by 1.9% on average. Its competing phases and elements may have used any of our builds. Put on one zero, their energies agreed within 0.13 meV per atom in nine of ten, but about one magnetic run in fifty ended in another state."}, "notes": ["A learned potential took the relaxation's first steps, and DFT finished it. No distortion of lower symmetry was looked for, except any that an order of spins or orbitals brings, so the crystal may be unstable against one.", "The values with spin–orbit coupling rest on a further run, with no atom moved. All the others leave it out.", "The hull is built from a list of measured and predicted phases of these elements, in the same method. Most of those were relaxed by a learned potential and then loosely by DFT, which in a few left the potential's cell as it was.", "In our tests the cohesive energies of 22 transition metals missed by 0.4 eV per atom on average, and a compound carries its elements' errors in proportion.", "The states at the Fermi level are averaged over about 0.1 eV.", "A label such as Te1 counts that element's sites, in the structure's order.", "The formation energy is relative to hcp Hf, ω-Ti (lower in r²SCAN+rVV10 than its usual form) and trigonal Te.", "Our list of phases has no other structure of this formula, so none was compared."], "values": {"formation_energy_eV_per_atom": -0.91, "energy_above_hull_meV_per_atom": 21, "cohesive_energy_eV_per_atom": 4.61, "band_gap_eV": 0.0, "states_at_fermi_level_per_eV_per_atom": 0.27, "unenhanced_sommerfeld_coefficient_mJ_per_K2_per_mol_of_atoms": 0.63, "density_g_per_cm3": 7.06, "volume_Å3_per_atom": 30.59, "magnetic_order": "none", "formation_energy_with_spin_orbit_eV_per_atom": -0.907, "band_gap_with_spin_orbit_eV": 0.0, "states_at_fermi_level_with_spin_orbit_per_eV_per_atom": 0.31, "dimensions_of_bonding": 2, "is_polar": false, "nearest_neighbours_Å": {"Ti–Te": 2.8, "Hf–Te": 2.85}, "neighbours": {"Hf": "6 Te at 2.85 to 2.89 Å [HfTe₆ octahedron, angles 86 to 94°]", "Ti": "6 Te at 2.80 Å [TiTe₆ octahedron, angles 85 to 95°]", "Te1": "1 Ti at 2.80 Å and 2 Hf at 2.86 Å", "Te2": "3 Hf (2 at 2.88 and 1 at 2.89 Å)", "Te3": "2 Ti at 2.80 Å and 1 Hf at 2.85 Å"}, "shortest_distances_of_other_pairs_Å": {"Hf–Ti": 3.88, "Hf–Hf": 3.91, "Ti–Ti": 3.91}, "lowest_mixture_of_other_formulas": [{"formula": "HfTe2", "space_group": "P-3m1", "share_of_atoms": 0.667, "formation_energy_eV_per_atom": -0.981, "structure_is_from": "the Materials Project"}, {"formula": "TiTe2", "space_group": "P-3m1", "share_of_atoms": 0.333, "formation_energy_eV_per_atom": -0.83, "structure_is_from": "the Materials Project"}], "energy_above_that_mixture_meV_per_atom": 21}, "structure": {"cell": {"a": 17.838, "b": 3.907, "c": 8.306, "beta": 107.97}, "sites": [["Hf", "4i", 0.3347, 0, 0.6688], ["Ti", "2a", 0, 0, 0], ["Te", "4i", 0.1642, 0, 0.0782], ["Te", "4i", 0.1649, 0, 0.5851], ["Te", "4i", 0.5025, 0, 0.7605]], "relaxed_in": "r²SCAN+rVV10", "before_relaxation": {"source": "a calculated one from the Alexandria database", "space_group": "C2/m", "cell": {"a": 18.682, "b": 3.889, "c": 8.611, "beta": 111.26}, "sites": [["Hf", "4i", 0.3349, 0, 0.6689], ["Ti", "2a", 0, 0, 0], ["Te", "4i", 0.1598, 0, 0.0803], ["Te", "4i", 0.1693, 0, 0.5826], ["Te", "4i", 0.4986, 0, 0.7632]]}}, "notes_on_the_results": {"notes": ["Through its 6 Te, Hf shares edges with 4 Hf and 2 Ti. Through its 6 Te, Ti shares edges with 4 Hf and 2 Ti.", "The strongest bonds, judged by their lengths, form layers, and the shortest contact between those is Te–Te at 4.10 Å.", "Weak moments appear on a coarse mesh of k-points, but not on the finest.", "It has no gap, as the valence and conduction bands overlap, by at least 0.50 eV.", "With spin–orbit coupling it has no gap, as the valence and conduction bands overlap by at least 0.31 eV. Without it there is none, as they overlap by at least 0.50 eV. The two overlaps come from different k-points, so a change in them needn't all be the coupling's."]}, "run_times": {"relaxation_and_ground_state": ["The learned potential PET-MAD, first guess at the structure, which DFT may not use (9 atoms): 10 s on 4 vCPUs (AMD EPYC).", "r²SCAN+rVV10 single point, 2 runs (9 atoms): 13 s (135 k-points, light settings) and 14 s (36 k-points, spin-polarised) on 4 vCPUs (AMD EPYC).", "r²SCAN+rVV10 single point, 9 runs (spin-polarised, light settings): from 10 s (9 atoms, 135 k-points) to 28 s (18 atoms, 60 k-points) on 16 vCPUs (AMD EPYC), summing to 2.6 min.", "r²SCAN+rVV10 relaxation, 4 runs (9 atoms, spin-polarised): from 37 s (160 k-points, 7 steps) to 56 s (405 k-points, 4 steps) on 16 vCPUs (AMD EPYC), summing to 3.1 min.", "r²SCAN+rVV10 single point with band energies, 3 runs (9 atoms, 160 k-points): from 11 s (bands at 37 k-points) to 16 s (bands at 225 k-points) on 16 vCPUs (AMD EPYC), summing to 39 s.", "r²SCAN+rVV10 single point with density of states (9 atoms, 80 k-points, 640-point k-mesh for the density of states): 17 s on 16 vCPUs (AMD EPYC).", "r²SCAN+rVV10+SOC single point with density of states (9 atoms, 80 k-points, 640-point k-mesh for the density of states): 43 s on 16 vCPUs (AMD EPYC).", "r²SCAN+rVV10+SOC single point with band energies (9 atoms, 80 k-points, bands at 12 k-points): 17 s on 16 vCPUs (AMD EPYC).", "Together these used 2.1 vCPU-hours."]}}